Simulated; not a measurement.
{"formula": "Na2InCrO4", "space_group": "P2/m", "property": "magnetic ground state among collinear orders", "method": {"name": "r²SCAN+U (U = 1 eV on Cr)", "program": "dft", "known_error": "On oxides and halides with a U in our tests, it told rightly whether a magnet has a net moment or is an antiferromagnet in 158 of 184, missed measured ordered moments by 0.3 μB on average, and gave an order to 10 of 11 that really have none. Its competing phases and elements may have used any of our builds. Put on one zero, their energies agreed within 0.13 meV per atom in nine of ten, but about one magnetic run in fifty ended in another state."}, "notes": ["The moments are spins alone, and a site's is that within a sphere whose radius is about 0.4 of its atom's shortest bond.", "In our tests on oxides, the gap in r²SCAN with a U missed measured ones by 0.5 eV on average, and was about as often too wide as too narrow."], "caution": "Some of these results are doubtful; see the notes after them.", "structure": {"cell": {"a": 5.415, "b": 3.117, "c": 5.663, "beta": 108.69}, "sites": [["Na", "1a", 0, 0, 0], ["Na", "1e", 0.5, 0.5, 0], ["In", "1f", 0, 0.5, 0.5], ["Cr", "1g", 0.5, 0, 0.5], ["O", "2m", 0.2547, 0, 0.7097], ["O", "2n", 0.2831, 0.5, 0.2985]], "relaxed_in": "r²SCAN+U (U = 1 eV on Cr)", "starting_structure": "a calculated one from the Alexandria database"}, "values": {"magnetic_order": "antiferromagnetic", "kind_of_order_is_decided_in_this_method": true, "net_moment_μB_per_formula_unit": 0.0, "site_moments_μB": {"Cr": [2.52, -2.52]}, "list_of_orders": [{"order": "the ground state's order (spins opposed in none of the Cr–Cr pairs at 3.12 Å, all at 5.41 Å and all at 5.66 Å)", "energy_meV_per_magnetic_atom": -2.6}, {"order": "spins opposed in none of the Cr–Cr pairs at 3.12 Å, all at 5.41 Å and half at 5.66 Å", "energy_meV_per_magnetic_atom": -2.5}, {"order": "spins opposed in none of the Cr–Cr pairs at 3.12 Å, all at 5.41 Å and none at 5.66 Å", "energy_meV_per_magnetic_atom": -2.5}, {"order": "spins opposed in none of the Cr–Cr pairs at 3.12 Å, none at 5.41 Å and all at 5.66 Å", "energy_meV_per_magnetic_atom": -0.1}, {"order": "parallel spins", "energy_meV_per_magnetic_atom": 0}, {"order": "spins opposed in all of the Cr–Cr pairs at 3.12 Å, all at 5.41 Å and none at 5.66 Å", "energy_meV_per_magnetic_atom": 8.0}]}, "ground_state": {"method": "r²SCAN+U", "program": "dft", "energy_above_hull_meV_per_atom": 42}, "notes_on_the_results": {"notes": ["By their coarse meshes of k-points, the list's energies can be several meV off.", "Spins are parallel out to 3.12 Å, and opposed in all of the Cr–Cr pairs at 5.41 Å and in all at 5.66 Å. The spins form alternating (1 0 −1) layers, 4.5 Å apart.", "This is the lowest state found from 11 collinear starts. The list's distances and energies, per Cr, are from rougher runs with fewer k-points, on the structure relaxed from parallel spins. With the full k-points, and relaxed only where that promised a gain, this state lies 2.6 meV per Cr below parallel spins. Relaxing this order promised next to no gain, so its structure is the one to which the parallel start relaxed. The list leaves out further states, from +2.0 up."]}}